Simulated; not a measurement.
{"formula": "TlAgO(SeO4)", "space_group": "C2/c", "property": "effective masses", "method": {"name": "r²SCAN without spin–orbit coupling or phonons, as the bare bands' conductivity masses, averaged over each edge's carriers at 300 K", "program": "The DFT code and BoltzTraP2 26.3.1"}, "notes": ["A carrier's mass is the harmonic mean over directions.", "The distance to the next band is the least at one k-point, among the states within 0.1 eV of the edge.", "Spin–orbit coupling on its heavy atoms can change the masses markedly.", "Coordinates of k are in the reciprocal axes of the conventional cell.", "The remaining notes are on the crystal's structure and ground state.", "r²SCAN puts Cu's and Ag's filled d levels too high, so such a compound's gap is typically 0.8 to 1.5 eV too narrow, and can close."], "caution": "Some of these results are doubtful; see the notes after them.", "structure": {"cell": {"a": 7.431, "b": 9.561, "c": 7.214, "beta": 113}, "sites": [["Tl", "4a", 0, 0, 0], ["Ag", "4e", 0, 0.3334, 0.25], ["Se", "4e", 0, 0.6666, 0.25], ["O", "4e", 0, 0.0976, 0.25], ["O", "8f", 0.1114, 0.2338, 0.6401], ["O", "8f", 0.157, 0.4373, 0.9206]], "relaxed_in": "r²SCAN", "starting_structure": "a calculated one from the Alexandria database"}, "values": {"electron_mass_mₑ": 0.37, "electron_masses_by_direction_mₑ": {"at 4° from c": 0.31, "along b": 0.36, "at 4° from the normal to the bc plane": 0.46}, "electron_density_of_states_mass_mₑ": 0.36, "effective_density_of_conduction_states_at_300_K_per_cm3": 5.5e+18, "conduction_bottom_at": "Γ", "distance_to_the_next_conduction_band_eV": 3.11, "hole_mass_mₑ": 7.0, "hole_masses_by_direction_mₑ": {"along b": 4.7, "at 4° from [10−1]": 7.7, "at 6° from [101]": 12}, "hole_density_of_states_mass_mₑ": 9.0, "effective_density_of_valence_states_at_300_K_per_cm3": 6.8e+20, "valence_top_at": "near k = (0, 1, 0.2)", "distance_to_the_next_valence_band_eV": 0.0}, "ground_state": {"method": "r²SCAN", "program": "dft", "energy_above_hull_meV_per_atom": 9, "magnetic_order": "none"}, "notes_on_the_results": {"notes": ["HSE06 puts the valence top at zone-boundary point k = (0, 1, 0), so the holes' masses may differ from these.", "The gap of these bands, 0.81 eV, is well under HSE06's with spin–orbit coupling, 1.91, so their edges may be other states than the real ones, or have other shapes."], "on_the_method": {"known_error": "We have no test on bands as narrow as its holes', whose masses depend strongly on the functional, and whose real carriers often hop as small polarons."}}, "run_times": {"this_property": ["r²SCAN single point with band energies, 5 runs (16 atoms, 100 k-points): from 14 s (bands at 72 k-points) to 31 s (bands at 259 k-points) on 16 vCPUs (Intel Xeon), summing to 1.7 min.", "r²SCAN single point with band energies (16 atoms, 100 k-points, bands at 1 k-point): 29 s on 4 vCPUs (Intel Xeon).", "BoltzTraP2, band interpolation and Boltzmann transport (16 atoms, 5 bands, 586 irreducible k-points): 7 s on 4 vCPUs (AMD EPYC).", "Together these used 29 vCPU-minutes."]}}